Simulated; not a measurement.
{"formula": "Sc6Ni5Pd", "space_group": "Cmmm", "property": "relaxed structure and formation energy", "method": {"name": "r²SCAN", "program": "dft", "known_error": "On alloys and other crystals with few anions or none in our tests, it missed measured formation enthalpies by 0.05 eV per atom and volumes by 1.5% on average. Its competing phases and elements may have used any of our builds. Put on one zero, their energies agreed within 0.13 meV per atom in nine of ten, but about one magnetic run in fifty ended in another state."}, "notes": ["A learned potential took the relaxation's first steps, and DFT finished it. No distortion of lower symmetry was looked for, except any that an order of spins or orbitals brings, so the crystal may be unstable against one.", "The hull is built from a list of measured and predicted phases of these elements, in the same method. Most of those were relaxed by a learned potential and then loosely by DFT, which in a few left the potential's cell as it was.", "In our tests the cohesive energies of 22 transition metals missed by 0.4 eV per atom on average, and a compound carries its elements' errors in proportion.", "The states at the Fermi level are averaged over about 0.1 eV.", "A label such as Sc1 counts that element's sites, in the structure's order.", "The formation energy is relative to hcp Sc (ferromagnetic in r²SCAN, unlike the real metal; the moments lower that metal by about 40 meV per Sc atom), ferromagnetic fcc Ni and fcc Pd (ferromagnetic in r²SCAN, unlike the real metal; the moments lower that metal by about 10 meV per Pd atom).", "Our list of phases has no other structure of this formula, so none was compared."], "structure": {"cell": {"a": 4.479, "b": 13.436, "c": 6.375}, "sites": [["Sc", "4k", 0, 0, 0.2434], ["Sc", "8n", 0, 0.3302, 0.2468], ["Ni", "2b", 0.5, 0, 0], ["Ni", "4i", 0, 0.1644, 0], ["Ni", "4j", 0, 0.1676, 0.5], ["Pd", "2c", 0.5, 0, 0.5]], "relaxed_in": "r²SCAN", "before_relaxation": {"source": "a calculated one from the Alexandria database", "space_group": "Cmmm", "cell": {"a": 4.555, "b": 13.632, "c": 6.31}, "sites": [["Sc", "4k", 0, 0, 0.2438], ["Sc", "8n", 0, 0.3301, 0.247], ["Ni", "2b", 0.5, 0, 0], ["Ni", "4i", 0, 0.1644, 0], ["Ni", "4j", 0, 0.1668, 0.5], ["Pd", "2c", 0.5, 0, 0.5]]}}, "values": {"formation_energy_eV_per_atom": -0.532, "energy_above_hull_meV_per_atom": 7, "cohesive_energy_eV_per_atom": 4.83, "band_gap_eV": 0.0, "states_at_fermi_level_per_eV_per_atom": 0.64, "unenhanced_sommerfeld_coefficient_mJ_per_K2_per_mol_of_atoms": 1.5, "density_g_per_cm3": 5.8, "volume_Å3_per_atom": 15.99, "magnetic_order": "none", "dimensions_of_bonding": 3, "is_polar": false, "nearest_neighbours_Å": {"Sc–Ni": 2.7, "Sc–Pd": 2.77}, "neighbours": {"Sc1": "6 Ni (2 at 2.70, 2 at 2.72 and 2 at 2.78 Å), 2 Pd at 2.77 Å and 6 Sc (1 at 3.10, 4 at 3.20 and 1 at 3.27 Å)", "Sc2": "7 Ni at 2.72 to 2.77 Å, 1 Pd at 2.79 Å and 6 Sc at 3.11 to 3.23 Å", "Ni1": "8 Sc (4 at 2.72 and 4 at 2.77 Å), 4 Ni at 3.15 Å and 2 Pd at 3.19 Å", "Ni2": "8 Sc (2 at 2.70, 2 at 2.73 and 4 at 2.74 Å) and 6 Ni (2 at 3.15, 2 at 3.19 and 2 at 3.21 Å)", "Ni3": "8 Sc (2 at 2.72, 4 at 2.76 and 2 at 2.78 Å), 4 Ni (2 at 3.15 and 2 at 3.19 Å) and 2 Pd at 3.18 Å", "Pd": "8 Sc (4 at 2.77 and 4 at 2.79 Å) and 6 Ni (4 at 3.18 and 2 at 3.19 Å)"}, "lowest_mixture_of_other_formulas": [{"formula": "ScNi", "space_group": "Pm-3m", "share_of_atoms": 0.833, "formation_energy_eV_per_atom": -0.466, "structure_is_from": "the Materials Project"}, {"formula": "ScPd", "space_group": "Pm-3m", "share_of_atoms": 0.167, "formation_energy_eV_per_atom": -0.908, "structure_is_from": "the Materials Project"}], "energy_above_that_mixture_meV_per_atom": 7}, "notes_on_the_results": {"notes": ["The relaxed crystal is itself among the listed phases, one from Alexandria.", "No lower state came from starting with parallel or opposed spins."]}, "run_times": {"relaxation_and_ground_state": ["The learned potential PET-OMat, first guess at the structure, which DFT may not use (12 atoms): 14 s on 4 vCPUs (AMD EPYC).", "r²SCAN single point, 10 runs (12 atoms): from 12 s (162 k-points, light settings) to 45 s (162 k-points, spin-polarised, light settings) on 4 vCPUs (AMD EPYC), summing to 4.5 min.", "r²SCAN single point (12 atoms, 480 k-points): 13 s on 16 vCPUs (AMD EPYC).", "r²SCAN relaxation, 2 runs (12 atoms, 4 steps): 11 s (192 k-points) and 20 s (480 k-points) on 16 vCPUs (AMD EPYC).", "r²SCAN single point with band energies (12 atoms, 216 k-points, bands at 214 k-points): 16 s on 16 vCPUs (AMD EPYC).", "Together these used 35 vCPU-minutes."]}}